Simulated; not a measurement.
{"formula": "Ba3ZrOs2O9", "space_group": "P6_3/mmc", "property": "relaxed structure and formation energy", "method": {"name": "r²SCAN", "program": "dft", "known_error": "On oxides and halides in our tests, it missed measured formation enthalpies by 0.07 eV per atom and volumes by 1% on average. Its competing phases and elements may have used any of our builds. Put on one zero, their energies agreed within 0.13 meV per atom in nine of ten, but about one magnetic run in fifty ended in another state."}, "notes": ["A learned potential took the relaxation's first steps, and DFT finished it. No distortion of lower symmetry was looked for, except any that an order of spins or orbitals brings, so the crystal may be unstable against one.", "The values with spin–orbit coupling rest on a further run, with no atom moved and the spins started along c. All the others leave it out.", "The hull is built from a list of measured and predicted phases of these elements, in the same method. Most of those were relaxed by a learned potential and then loosely by DFT, which in a few left the potential's cell as it was.", "In our tests the cohesive energies of 22 transition metals missed by 0.4 eV per atom on average, and a compound carries its elements' errors in proportion.", "The states at the Fermi level are averaged over about 0.1 eV.", "A label such as Ba1 counts that element's sites, in the structure's order.", "The formation energy is relative to bcc Ba, ω-Zr (lower in r²SCAN than its usual form), hcp Os and O₂ molecules.", "Our list of phases has no other structure of this formula, so none was compared.", "Without a U, r²SCAN can turn an insulating oxide or halide with moments into a metal.", "The magnetic orders were compared without spin–orbit coupling, which is strong on Os, and can change which is lowest.", "r²SCAN can give a metal moments that are too large, or that the real one lacks, and can choose the wrong order."], "caution": "Some of these results are doubtful; see the notes after them.", "structure": {"cell": {"a": 5.815, "c": 14.321}, "sites": [["Ba", "2b", 0, 0, 0.25], ["Ba", "4f", "1/3", "2/3", 0.0953], ["Zr", "2a", 0, 0, 0], ["Os", "4f", "1/3", "2/3", 0.6629], ["O", "6h", 0.5073, 0.0146, 0.25], ["O", "12k", 0.1705, 0.341, 0.5834]], "relaxed_in": "r²SCAN", "before_relaxation": {"source": "a guess, made by putting other elements into another crystal's structure, and relaxing or resizing it with learned potentials", "space_group": "P6_3/mmc", "cell": {"a": 5.829, "c": 14.269}, "sites": [["Ba", "2b", 0, 0, 0.25], ["Ba", "4f", "1/3", "2/3", 0.0965], ["Zr", "2a", 0, 0, 0], ["Os", "4f", "1/3", "2/3", 0.663], ["O", "6h", 0.5074, 0.0148, 0.25], ["O", "12k", 0.1701, 0.3402, 0.5841]]}}, "values": {"formation_energy_eV_per_atom": -2.519, "energy_above_hull_meV_per_atom": 12, "cohesive_energy_eV_per_atom": 6.09, "band_gap_eV": 0.0, "states_at_fermi_level_per_eV_per_atom": 0.45, "unenhanced_sommerfeld_coefficient_mJ_per_K2_per_mol_of_atoms": 1.05, "density_g_per_cm3": 8.14, "volume_Å3_per_atom": 13.98, "magnetic_order": "antiferromagnetic", "kind_of_order_is_decided_in_this_method": false, "net_moment_μB_per_formula_unit": 0.0, "formation_energy_with_spin_orbit_eV_per_atom": -2.527, "band_gap_with_spin_orbit_eV": 0.0, "states_at_fermi_level_with_spin_orbit_per_eV_per_atom": 0.3, "dimensions_of_bonding": 3, "is_polar": false, "nearest_neighbours_Å": {"Os–O": 2.0, "Zr–O": 2.09, "Ba–O": 2.82}, "neighbours": {"Ba1": "12 O (6 at 2.91 and 6 at 2.94 Å) [BaO₁₂ anticuboctahedron]", "Ba2": "12 O (3 at 2.82, 6 at 2.91 and 3 at 3.04 Å) [BaO₁₂ cuboctahedron]", "Zr": "6 O at 2.09 Å [ZrO₆ octahedron]", "Os": "6 O (3 at 2.00 and 3 at 2.03 Å) and 1 Os at 2.49 Å [OsO₆ octahedron]", "O1": "2 Os at 2.03 Å (76° apart) and 4 Ba (2 at 2.82 and 2 at 2.91 Å)", "O2": "1 Os at 2.00 Å, 1 Zr at 2.09 Å (Os–O–Zr 180°) and 4 Ba (2 at 2.91, 1 at 2.94 and 1 at 3.04 Å)"}, "shortest_distances_of_other_pairs_Å": {"Ba–Os": 3.49, "Ba–Zr": 3.58}, "lowest_mixture_of_other_formulas": [{"formula": "Ba2OsO5", "space_group": "Pnma", "share_of_atoms": 0.4, "formation_energy_eV_per_atom": -2.258, "structure_is_by_analogy": true}, {"formula": "BaZrO3", "space_group": "Pm-3m", "share_of_atoms": 0.333, "formation_energy_eV_per_atom": -3.596, "structure_is_from": "the Materials Project"}, {"formula": "Ba2Os3O9", "space_group": "I23", "share_of_atoms": 0.233, "formation_energy_eV_per_atom": -1.839, "structure_is_by_analogy": true}, {"formula": "Os", "share_of_atoms": 0.033}], "energy_above_that_mixture_meV_per_atom": 12}, "notes_on_the_results": {"notes": ["Through its 12 O, Ba1 shares faces with 6 Ba, 2 Zr and 6 Os, and corners with 12 Ba. Through its 12 O, Ba2 shares faces with 7 Ba, 3 Zr and 4 Os, and corners with 9 Ba and 3 Os. Through its 6 O, Zr shares faces with 8 Ba, and corners with 6 Os. Through its 6 O, Os shares faces with 7 Ba and 1 Os, and corners with 3 Ba and 3 Zr.", "The relaxed crystal is itself among the listed phases, one built by analogy with a form of Ba₃ZrRu₂O₉.", "The magnetic order is undecided, since the lowest states are too close to rank with confidence.", "The Os ions lie on a symmetry axis and, by a rough count from the net moment, may have their d level partly filled. Uniform strains that split it led to no clearly lower state, but no run started from a Jahn–Teller distortion that alternates from ion to ion. So r²SCAN could have missed a gap that needs such a distortion, or an order of the orbitals or charges.", "By the formula's charges, its Os has four 5d electrons, and in an octahedron spin–orbit coupling usually leaves such an ion with no moment (J = 0). So the real crystal may well have no moments on Os, and no order of them. In our tests K₂OsBr₆ and Ba₂YIrO₆ kept their moments even with the coupling, though both are really non-magnetic (Warzanowski et al., doi:10.1103/PhysRevB.108.125120, 2023; and Hammerath et al., arXiv:1707.06027, 2017)."]}, "run_times": {"relaxation_and_ground_state": ["The learned potential PET-MAD, first guess at the structure, which DFT may not use (30 atoms): 11 s on 4 vCPUs (Intel Xeon).", "r²SCAN single point, 6 runs (30 atoms): from 8 s (50 k-points, light settings) to 23 s (50 k-points, spin-polarised, light settings) on 4 vCPUs (AMD EPYC), summing to 94 s.", "r²SCAN single point, 19 runs (spin-polarised): from 5 s (30 atoms, 50 k-points, light settings) to 89 s (60 atoms, 36 k-points, light settings) on 16 vCPUs, summing to 7.8 min.", "r²SCAN relaxation, 3 runs (spin-polarised, 6 steps): from 16 s (30 atoms, 147 k-points) to 64 s (60 atoms, 48 k-points) on 16 vCPUs, summing to 1.8 min.", "r²SCAN single point with band energies (30 atoms, 400 k-points, bands at 99 k-points, spin-polarised): 38 s on 16 vCPUs (AMD EPYC).", "r²SCAN single point with density of states (30 atoms, 50 k-points, 400-point k-mesh for the density of states, spin-polarised): 43 s on 16 vCPUs (Intel Xeon).", "r²SCAN+SOC single point with density of states (30 atoms, 50 k-points, 400-point k-mesh for the density of states): 88 s on 16 vCPUs (Intel Xeon).", "Together these used 3.4 vCPU-hours."]}}